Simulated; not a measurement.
{"formula": "YScIrAg", "space_group": "F-43m", "property": "relaxed structure and formation energy", "method": {"name": "r²SCAN", "program": "dft", "known_error": "On alloys and other crystals with few anions or none in our tests, it missed measured formation enthalpies by 0.05 eV per atom and volumes by 1.5% on average. Its competing phases and elements may have used any of our builds. Put on one zero, their energies agreed within 0.13 meV per atom in nine of ten, but about one magnetic run in fifty ended in another state."}, "notes": ["A learned potential took the relaxation's first steps, and DFT finished it. No distortion of lower symmetry was looked for, except any that an order of spins or orbitals brings, so the crystal may be unstable against one.", "The values with spin–orbit coupling rest on a further run, with no atom moved. All the others leave it out.", "The hull is built from a list of measured and predicted phases of these elements, in the same method. Most of those were relaxed by a learned potential and then loosely by DFT, which in a few left the potential's cell as it was.", "In our tests the cohesive energies of 22 transition metals missed by 0.4 eV per atom on average, and a compound carries its elements' errors in proportion.", "The states at the Fermi level are averaged over about 0.1 eV.", "Our list of phases has no other structure of this formula, so none was compared."], "structure": {"cell": {"a": 6.815}, "sites": [["Y", "4a", 0, 0, 0], ["Sc", "4b", 0.5, 0.5, 0.5], ["Ir", "4c", 0.25, 0.25, 0.25], ["Ag", "4d", 0.75, 0.75, 0.75]], "relaxed_in": "r²SCAN", "before_relaxation": {"source": "a calculated one from the Alexandria database", "space_group": "F-43m", "cell": {"a": 6.857}, "sites": [["Y", "4a", 0, 0, 0], ["Sc", "4b", 0.5, 0.5, 0.5], ["Ir", "4c", 0.25, 0.25, 0.25], ["Ag", "4d", 0.75, 0.75, 0.75]]}}, "values": {"formation_energy_eV_per_atom": -0.631, "energy_above_hull_meV_per_atom": 92, "cohesive_energy_eV_per_atom": 5.17, "band_gap_eV": 0.0, "states_at_fermi_level_per_eV_per_atom": 0.56, "unenhanced_sommerfeld_coefficient_mJ_per_K2_per_mol_of_atoms": 1.33, "density_g_per_cm3": 9.11, "volume_Å3_per_atom": 19.78, "magnetic_order": "none", "formation_energy_with_spin_orbit_eV_per_atom": -0.624, "band_gap_with_spin_orbit_eV": 0.0, "states_at_fermi_level_with_spin_orbit_per_eV_per_atom": 0.53, "dimensions_of_bonding": 3, "is_polar": false, "nearest_neighbours_Å": {"Sc–Ir": 2.95, "Y–Ag": 2.95}, "neighbours": {"Y": "4 Ag at 2.95 Å, 4 Ir at 2.95 Å and 6 Sc at 3.41 Å", "Sc": "4 Ir at 2.95 Å, 4 Ag at 2.95 Å and 6 Y at 3.41 Å", "Ir": "4 Sc at 2.95 Å, 4 Y at 2.95 Å and 6 Ag at 3.41 Å", "Ag": "4 Y at 2.95 Å, 4 Sc at 2.95 Å and 6 Ir at 3.41 Å"}, "lowest_mixture_of_other_formulas": [{"formula": "YAg", "space_group": "Pm-3m", "share_of_atoms": 0.5, "formation_energy_eV_per_atom": -0.323, "structure_is_from": "the Materials Project"}, {"formula": "ScIr", "space_group": "Pm-3m", "share_of_atoms": 0.5, "formation_energy_eV_per_atom": -1.122, "structure_is_from": "the Materials Project"}], "energy_above_that_mixture_meV_per_atom": 92}, "notes_on_the_results": {"notes": ["The formation energy is relative to hcp Y (ferromagnetic in r²SCAN, unlike the real metal; the moments lower that metal by about 40 meV per Y atom), hcp Sc (ferromagnetic in r²SCAN, unlike the real metal; the moments lower that metal by about 40 meV per Sc atom), fcc Ir and fcc Ag.", "No lower state came from starting with parallel or opposed spins."]}, "run_times": {"relaxation_and_ground_state": ["The learned potential PET-MAD, first guess at the structure, which DFT may not use (4 atoms): 15 s on 4 vCPUs (AMD EPYC).", "r²SCAN single point, 8 runs: from 7 s (4 atoms, 5×5×5 k-mesh, spin-polarised) to 25 s (8 atoms, 256 k-points, spin-polarised, light settings) on 4 vCPUs (Intel Xeon), summing to 1.8 min.", "r²SCAN relaxation, 2 runs (4 atoms, 4 steps): 11 s (8×8×8 k-mesh) and 46 s (14×14×14 k-mesh) on 4 vCPUs (Intel Xeon).", "r²SCAN single point with band energies (4 atoms, 8×8×8 k-mesh, bands at 108 k-points): 15 s on 4 vCPUs (Intel Xeon).", "r²SCAN single point with density of states (4 atoms, 12×12×12 k-mesh): 13 s on 4 vCPUs (Intel Xeon).", "r²SCAN+SOC single point with density of states (4 atoms, 12×12×12 k-mesh): 15 s on 16 vCPUs (Intel Xeon).", "Together these used 18 vCPU-minutes."]}}